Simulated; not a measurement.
{"formula": "Cs2HfI6", "space_group": "Fm-3m", "property": "dielectric response", "method": {"name": "r²SCAN perturbation theory for the field, and r²SCAN+rVV10 finite displacements for the vibrations, at 0 K", "program": "dft", "known_error": "In our tests against measurements, in r²SCAN, electronic permittivities under 5, in transition metals' compounds, were typically 10% off (4 crystals), and static ones under 20 were 4% off (85, mostly measured at room temperature)."}, "notes": ["The indices and the reflectance, at normal incidence, hold well below the gap and above the vibrations, and the polarisability is by Clausius and Mossotti's relation.", "Tensors have x along a and y in the plane of a and b, and a Born tensor is that of the atom at its site's listed position, with a row for each direction of the field.", "The listed frequencies are harmonic, at Γ and transverse, with each degenerate set given once. Stability away from Γ wasn't calculated.", "The values leave out spin–orbit coupling.", "The remaining notes are on the crystal's structure and ground state.", "The gap of a halide in r²SCAN+rVV10 is typically 25 to 35% too narrow, by our tests.", "With spin–orbit coupling a gap in r²SCAN+rVV10 is usually too narrow, so it needn't be nearer the real one than the gap without."], "caution": "Some of these results are doubtful; see the notes after them.", "values": {"static_permittivity": 7.35, "electronic_permittivity": 4.04, "ionic_permittivity": 3.31, "refractive_index": 2.01, "principal_refractive_indices": [2.01, 2.01, 2.01], "birefringence": 0.0, "reflectance_below_the_gap": 0.113, "electronic_polarisability_Å3_per_formula_unit": 46.6, "static_permittivity_tensor": [[7.35, 0, 0], [0, 7.35, 0], [0, 0, 7.35]], "electronic_permittivity_tensor": [[4.04, 0, 0], [0, 4.04, 0], [0, 0, 4.04]], "born_charges_e": [{"site": "Cs", "mean": 1.35}, {"site": "Hf", "mean": 4.66}, {"site": "I", "mean": -1.23, "tensor": [[-2.11, 0, 0], [0, -0.79, 0], [0, 0, -0.79]]}], "infrared_active_frequencies_cm-1": [44, 80, 154], "permittivity_that_each_adds": [1.62, 0.74, 0.95], "other_optical_frequencies_cm-1": [19, 40, 51, 82, 111, 149], "highest_polar_longitudinal_frequency_cm-1": 172}, "structure": {"cell": {"a": 11.579}, "sites": [["Cs", "8c", 0.25, 0.25, 0.25], ["Hf", "4a", 0, 0, 0], ["I", "24e", 0.2456, 0, 0]], "relaxed_in": "r²SCAN+rVV10", "starting_structure": "a measured one from the Crystallography Open Database"}, "ground_state": {"method": "r²SCAN+rVV10", "program": "dft", "energy_above_hull_meV_per_atom": 0, "magnetic_order": "none"}, "notes_on_the_results": {"notes": ["Of the 3.31 that the ions add to the mean permittivity, 1.62 comes from the vibration at 44 cm⁻¹ (kinetic energy 76% Cs and 16% I), 0.95 from that at 154 cm⁻¹ (50% I and 50% Hf) and 0.74 from that at 80 cm⁻¹ (71% I and 27% Hf). The polar vibrations' mean frequency, weighted by what each adds and taken over inverse squares, is 58 cm⁻¹.", "The lowest optical vibration's kinetic energy is 100% I, and the highest one's 50% I and 50% Hf.", "The lowest frequency is too near zero to tell whether the crystal would distort, since for such a vibration a real one under 20 cm⁻¹ can't be told from an imaginary one.", "The structure's symmetry forbids piezoelectricity."]}, "run_times": {"this_property": ["r²SCAN+rVV10 finite-difference Γ-point phonons with their ground state (9 atoms, 4×4×4 k-mesh): 42 s on 16 vCPUs (AMD EPYC).", "r²SCAN DFPT permittivity and Born charges with their ground state (9 atoms, 4×4×4 k-mesh, further k-points of its own for the field's response): 12 s on 16 vCPUs (AMD EPYC).", "Together these used 14 vCPU-minutes."]}}